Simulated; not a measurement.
{"formula": "CaAgZn", "space_group": "Ima2", "property": "plasma frequency and Fermi velocity", "method": {"name": "r²SCAN", "program": "The DFT code and BoltzTraP2 26.3.1", "known_error": "In our tests on 28 metals, its plasma frequencies missed the measured ones by 13% in the median and were mostly too high, most of all in the magnets Fe and FeSn, at 1.7 and 2.6 times the measured."}, "notes": ["BoltzTraP2 interpolated the bands from 698 irreducible k-points. The sums over the Fermi surface are at 300 K, without spin–orbit coupling. The plasma frequency is Drude's, unscreened. All electrons are taken to have one mean free path λ, which isn't calculated. Correlations that make electrons heavier are left out."], "structure": {"cell": {"a": 4.643, "b": 7.732, "c": 7.267}, "sites": [["Ca", "4b", 0.25, 0.1986, 0], ["Ag", "4b", 0.25, 0.6011, 0.1958], ["Zn", "4b", 0.25, 0.5754, 0.8165]], "relaxed_in": "r²SCAN", "starting_structure": "a calculated one from the Open Quantum Materials Database"}, "values": {"plasma_frequency_eV": 4.47, "rms_fermi_velocity_1e5_m_per_s": 5.6, "resistivity_times_mean_free_path_1e-16_ohm_m2": 15.3, "lowest_plasma_frequency_eV": 3.72, "highest_plasma_frequency_eV": 5.16, "resistivity_times_mean_free_path_along_best_axis_1e-16_ohm_m2": 11.8, "resistivity_times_mean_free_path_along_worst_axis_1e-16_ohm_m2": 20.8}, "ground_state": {"method": "r²SCAN", "program": "dft", "energy_above_hull_meV_per_atom": 3, "magnetic_order": "none"}, "notes_on_the_results": {"notes": ["The plasma frequency is 5.16 eV along a, 4.41 along c and 3.72 along b, with a root mean square of 4.47. On their own k-mesh, these sums have 0.53 states per eV and atom at the Fermi level.", "The resistivity times λ is 11.8 × 10⁻¹⁶ Ω m² along a, 15.9 along c and 20.8 along b, with a harmonic mean of 15.3."]}, "run_times": {"this_property": ["r²SCAN single point with band energies (6 atoms, 360 k-points, bands at 106 k-points): 28 s on 4 vCPUs (Intel Xeon).", "r²SCAN single point with band energies, 4 runs (6 atoms, 360 k-points): from 11 s (bands at 698 k-points) to 27 s (bands at 320 k-points) on 16 vCPUs, summing to 71 s.", "BoltzTraP2, band interpolation and Boltzmann transport, 3 runs (6 atoms, 5 bands): from 7 s (106 irreducible k-points) to 11 s (698 irreducible k-points) on 4 vCPUs (AMD EPYC), summing to 25 s.", "Together these used 22 vCPU-minutes."]}}